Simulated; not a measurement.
{"formula": "KGaI2", "space_group": "Cm", "property": "Bader charges", "method": {"name": "r²SCAN+rVV10, with Bader's analysis of the density", "program": "our DFT code", "known_error": "In our tests on over 100 crystals, our DFT code's and VASP's mean charges of an element differed by 0.01 e in the median, and by about 0.3 e at most, in perchlorates, where our DFT code's match a calculation with all the electrons."}, "notes": ["Sites are numbered by element in the order of the structure's list, and are given only where an element's atoms differ by 0.05 e or more.", "A Bader charge is not an oxidation state: in a salt it's usually smaller, and in an alloy it also counts how the atoms share the space.", "Our own script averages the atoms' charges, and gives any maximum of the density on a bond between two like atoms of a non-metal or metalloid to those atoms.", "The values leave out spin–orbit coupling.", "The remaining notes are on the crystal's structure and ground state.", "The gap of a halide in r²SCAN+rVV10 is typically 25 to 35% too narrow, by our tests."], "values": {"mean_charges_e": {"K": 0.82, "Ga": 0.55, "I": -0.68}, "charges_of_unlike_sites_e": {"I1": -0.65, "I2": -0.71}, "mean_basin_volumes_Å3": {"K": 21.8, "Ga": 27.8, "I": 53.3}}, "structure": {"cell": {"a": 6.786, "b": 6.767, "c": 6.822, "beta": 86.66}, "sites": [["K", "2a", 0, 0, 0], ["Ga", "2a", 0.5216, 0, 0.4959], ["I", "2a", 0.0532, 0, 0.4954], ["I", "2a", 0.5042, 0, 0.9453]], "relaxed_in": "r²SCAN+rVV10", "starting_structure": "a calculated one from the Alexandria database"}, "ground_state": {"method": "r²SCAN+rVV10", "program": "our DFT code", "energy_above_hull_meV_per_atom": 109, "magnetic_order": "none"}, "run_times": {"this_property": ["Our DFT code, r²SCAN+rVV10 single point with Bader charges (4 atoms, 256 k-points): 35 s on 4 vCPUs (Intel Xeon)."]}}